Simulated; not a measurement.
{"formula": "Cr2VO6", "space_group": "Pbcn", "property": "Bader charges", "method": {"name": "r²SCAN+U (U = 1 eV on Cr and 1 eV on V), with Bader's analysis of the density", "program": "our DFT code", "known_error": "In our tests on over 100 crystals, our DFT code's and VASP's mean charges of an element differed by 0.01 e in the median, and by about 0.3 e at most, in perchlorates, where our DFT code's match a calculation with all the electrons."}, "notes": ["Sites are numbered by element in the order of the structure's list, and are given only where an element's atoms differ by 0.05 e or more.", "A Bader charge is not an oxidation state: in a salt it's usually smaller, and in an alloy it also counts how the atoms share the space.", "Our own script averages the atoms' charges, and gives any maximum of the density on a bond between two like atoms of a non-metal or metalloid to those atoms.", "Electrons between the atoms, as in an electride, count as an atom's unless the density has a maximum there.", "The remaining notes are on the crystal's structure and ground state.", "r²SCAN+U can choose the wrong magnetic order, or give one to a crystal that really has none."], "caution": "The crystal's structure or ground state is in some doubt; see the notes after the results.", "structure": {"cell": {"a": 4.372, "b": 16.333, "c": 4.812}, "sites": [["Cr", "4c", 0, 0.0512, 0.25], ["Cr", "4c", 0, 0.7186, 0.25], ["V", "4c", 0, 0.3887, 0.25], ["O", "8d", 0.2265, 0.2935, 0.0855], ["O", "8d", 0.2247, 0.3711, 0.5707], ["O", "8d", 0.2388, 0.0411, 0.5917]], "relaxed_in": "r²SCAN+U (U = 1 eV on Cr and 1 eV on V)", "starting_structure": "a calculated one from the Materials Project"}, "values": {"mean_charges_e": {"Cr": 2.01, "V": 2.38, "O": -1.07}, "charges_of_unlike_sites_e": {"Cr1": 1.95, "Cr2": 2.07, "O1": -1.03, "O2": -1.09, "O3": -1.08}, "mean_basin_volumes_Å3": {"Cr": 7.2, "V": 6.2, "O": 10.9}}, "ground_state": {"method": "r²SCAN+U", "program": "our DFT code", "energy_above_hull_meV_per_atom": 48, "magnetic_order": "ferromagnetic"}, "notes_on_the_results": {"notes": ["The remaining notes are on the crystal's structure and ground state.", "Another structure of this formula, one from the Materials Project in space group P4_2/mnm, lies 9 meV per atom below the crystal.", "The crystal comes out as a metal with its U, which suits insulators: a U favours moments, and an order of charges or orbitals that would open a gap can be missed."]}, "run_times": {"this_property": ["Our DFT code, r²SCAN+U single point with Bader charges (36 atoms, 240 k-points, spin-polarised): 81 s on 16 vCPUs (AMD EPYC)."]}}